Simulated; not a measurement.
{"formula": "Tl2PuSbTe4", "space_group": "P2/m", "property": "refractive index and optical absorption", "method": {"name": "r²SCAN+rVV10 by independent particles, moved to HSE06's gap, without excitons, local fields, phonons or spin–orbit coupling", "program": "dft", "known_error": "We have no test on magnets, and in our tests on 54 other crystals with direct gaps over 1.2 eV, it missed the refractive index measured below the gap by 3% on average."}, "notes": ["Spin–orbit coupling, which is left out, splits a partly filled f shell, and may change the gap and this spectrum markedly.", "The onsets share the error of HSE06's gap. We have no test on such magnets, and in our tests on four magnetic dioxides of actinides HSE06 missed the measured gap by 0.3 eV on average.", "Coordinates of k are in the reciprocal axes of the conventional cell.", "The remaining notes are on the crystal's structure and ground state.", "A partly filled 5f shell has several states in r²SCAN, and a calculation can end in one that is up to 0.1 eV per atom above the lowest, with another gap and another ranking of the magnetic orders.", "Without spin–orbit coupling, a narrow gap in r²SCAN+rVV10 of a compound of Sb, Te, Hg or Tl can be too wide as well as too narrow.", "r²SCAN+rVV10 can choose the wrong magnetic order, or give one to a crystal that really has none."], "caution": "Some of these results are doubtful; see the notes after them.", "values": {"refractive_index_at_long_wavelengths": 3.74, "electronic_permittivity": 14.0, "refractive_index_at_589_nm": 5.09, "refractive_index_at_589_nm_by_polarisation": {"at 32° from c": 4.85, "at 50° from a": 5.15, "along b": 5.29}, "birefringence_at_long_wavelengths": 0.145, "birefringence_at_589_nm": 0.441, "abbe_number": null, "onset_of_direct_absorption_at_1_per_μm_eV": 1.56, "onset_above_band_gap_eV": 1.04, "onset_of_direct_absorption_at_10_per_μm_eV": 1.95, "direct_absorption_at_589_nm_per_μm": 15, "efficiency_of_an_ideal_solar_cell_0.5_μm_thick_by_direct_absorption_percent": 6.5}, "structure": {"cell": {"a": 7.806, "b": 4.498, "c": 8.301, "beta": 108.16}, "sites": [["Tl", "1a", 0, 0, 0], ["Tl", "1e", 0.5, 0.5, 0], ["Pu", "1f", 0, 0.5, 0.5], ["Sb", "1g", 0.5, 0, 0.5], ["Te", "2m", 0.243, 0, 0.7189], ["Te", "2n", 0.265, 0.5, 0.2831]], "relaxed_in": "r²SCAN+rVV10", "starting_structure": "a calculated one from the Alexandria database"}, "ground_state": {"method": "r²SCAN+rVV10", "program": "dft", "energy_above_hull_meV_per_atom": 11, "magnetic_order": "ferromagnetic", "kind_of_order_is_decided_in_this_method": false}, "notes_on_the_results": {"notes": ["Every transition is moved up by 0.64 eV, which makes the least direct gap 1.09 eV, as in HSE06. The band gap in HSE06 is 0.52 eV, and without phonons nothing is absorbed between the two.", "The transition across r²SCAN+rVV10's least direct gap, at the zone-boundary point k = (0, 0.5, 0), is forbidden or nearly so: its Kane energy 2|p|²/m is under 0.01 eV. The first transition at that point whose mean Kane energy is 1 eV or more lies 0.52 eV higher.", "Direct absorption that is under 1 per μm, but can still matter in a thick piece, begins at the least direct gap of 1.09 eV.", "Some polarisation reaches 1 per μm at 1.50 eV, and at 1.59 eV all of them do, a spread of 0.09 eV. The first polarisation lies at 32° from a and the last along b, 90° apart.", "Up to 8 eV, the mean ε₂, smoothed by 0.1 eV, has a peak of 28 at 2.7 eV.", "Light of 589 nm lies above the direct gap, so the index there is the real part of a complex one, which we haven't tested and which can change fast with the wavelength. The mean index rises by 0.5092 from 656 to 486 nm, for an Abbe number of 8.1, which doesn't count, since the crystal absorbs at or near those wavelengths.", "Sunlight (AM1.5G) offers 66.2 mA/cm² above the band gap of 0.52 eV, of which a film 500 nm thick on a mirror, with no reflection at its front, absorbs 29.5 by direct transitions. With only the radiative loss of a perfect absorber with that gap, a film's efficiency would be 6.5%. With so indirect a gap a real film also absorbs with a phonon's help, as silicon does, and could be far more efficient. That is as uncertain as the absorption near the edge.", "The shift exceeds the gap that it corrects, so the strength of the absorption near the edge is uncertain. Where that absorption is strong, the index is uncertain too, even at long wavelengths. In a magnet one shift for all transitions is crude, and those within an ion's own shell, which colour many such crystals, are missing. With Tl and Pu, spin–orbit coupling could lower the edge by anything from almost nothing to about 1.2 eV, and no value from this spectrum is corrected for that. If p, d or f levels of Tl, Pu, Sb and Te form a band edge, spin–orbit coupling mixes them, which can brighten a weak or forbidden transition, though not one that parity forbids, and can shrink the spread between polarisations. r²SCAN+rVV10 misplaces the f levels of Pu, so the transitions from or to them are unreliable.", "The remaining notes are on the crystal's structure and ground state.", "The ground state's moments on plutonium are the spins alone, without the orbital moments that spin–orbit coupling brings. The real moments on plutonium, and their order, may be quite different, or they may vanish.", "The magnetic order is undecided, since the states that were compared may fill their orbitals differently."]}, "run_times": {"this_property": ["HSE06 single point with band energies, 2 runs (8 atoms, 45 k-points, bands at 7 k-points, spin-polarised): 6.0 to 7.8 min each on 16 vCPUs (Intel Xeon).", "PBEsol+U single point, 2 runs (8 atoms, 12 k-points, spin-polarised): 15 to 25 s each on 4 vCPUs (Intel Xeon).", "PBEsol+U search for the lowest filling of the orbitals (8 atoms, 12 k-points, spin-polarised, light settings): 79 s on 4 vCPUs (Intel Xeon).", "r²SCAN+rVV10 single point with independent-particle optics, 2 runs (8 atoms, 140 k-points, spin-polarised): 2.0 min (1 k-point for the optics, 24 empty bands) and 6.4 min (60 empty bands, k·p interpolation between the k-points) on 16 vCPUs (Intel Xeon).", "Together these used 6.1 vCPU-hours."]}}